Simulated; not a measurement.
{"formula": "SrBiS2F", "space_group": "P4/nmm", "property": "self-trapping of a carrier as a small polaron", "of": {"carrier": "electron"}, "method": {"name": "r²SCAN+rVV10 supercell at one k-point, searched from several distortions in PBEsol, with the carrier's self-interaction avoided by taking its energy from an orbital of the distorted, neutral cell and its forces from a run with a twentieth of it", "program": "VASP 6.6.1, with our DFT code for the permittivities", "known_error": "In 34 cases in oxides and halides, of which only three were free holes, it agreed with measurement on whether a carrier traps itself."}, "notes": ["A starting distortion around a single atom was calculated for Bi, and for no other element.", "Only a few of the crystal's bonds and sites were distorted, so a trap elsewhere isn't ruled out.", "The values leave out spin–orbit coupling.", "The remaining notes are on the crystal's structure and ground state.", "The ground state's two gaps alone don't show whether spin–orbit coupling has inverted the bands.", "Without spin–orbit coupling, the gap in r²SCAN+rVV10 of a compound of Pb, Bi or Po can be far wider than the real one, as it is in PbTe and Bi₂Te₃.", "With spin–orbit coupling a gap in r²SCAN+rVV10 is usually too narrow, unless the bands are inverted, so it needn't be nearer the real one than the gap without."], "caution": "Some of these results are doubtful; see the notes after them.", "structure": {"origin_choice": 2, "cell": {"a": 4.03, "c": 13.905}, "sites": [["Sr", "2c", 0.25, 0.25, 0.1031], ["Bi", "2c", 0.25, 0.25, 0.6315], ["S", "2c", 0.25, 0.25, 0.3891], ["S", "2c", 0.25, 0.25, 0.81], ["F", "2a", 0.75, 0.25, 0]], "relaxed_in": "r²SCAN+rVV10", "starting_structure": "a measured one from the Crystallography Open Database"}, "values": {"trapping_energy_eV": 0.0}, "ground_state": {"method": "r²SCAN+rVV10", "program": "our DFT code", "energy_above_hull_meV_per_atom": 0, "magnetic_order": "none"}, "notes_on_the_results": {"notes": ["By its imaginary polar vibration the perfect crystal would distort at 0 K, and these numbers are for the undistorted form.", "The supercell has 80 atoms, and its images lie 11.4 Å apart. In that cell, at one mean-value k-point, away from Γ, VASP relaxed three starting distortions with PBEsol, in which none bound the electron, and then the likeliest of them with r²SCAN+rVV10. In r²SCAN+rVV10, at that k-point, the undistorted cell's lowest empty orbital is 71% on Bi and 29% on S, counting only what lies within spheres about the atoms, which would miss much of it if it is s-like.", "No self-trapped electron was found. From the likeliest starting structure it spread too far to count as localised in both functionals, even when the forces that it exerts on the atoms were artificially increased. So the trapping energy is given as 0. A large polaron, wider than the cell, isn't ruled out."]}, "run_times": {"this_property": ["Our DFT code, r²SCAN single point, 2 runs (10 atoms): 7 s (36 k-points) and 11 s (243 k-points) on 4 vCPUs (AMD EPYC).", "Our DFT code, r²SCAN single point with band energies, 5 runs (10 atoms, 36 k-points): from 6 s (bands at 8 k-points) to 10 s (bands at 41 k-points) on 4 vCPUs (AMD EPYC), summing to 38 s.", "Our DFT code, r²SCAN DFPT Γ-point phonons, permittivity and Born charges with their ground state (10 atoms, 128 k-points, 2,000-point k-mesh for the density and further k-points of its own for the field's response): 80 s on 16 vCPUs (AMD EPYC).", "pydefect, finite-size charge corrections: 8 s on 4 vCPUs (AMD EPYC)."]}}